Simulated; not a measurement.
{"formula": "AuAl2", "space_group": "Fm-3m", "property": "thermal expansion", "method": {"name": "the quasi-harmonic approximation to first order (Grüneisen's relation), by finite displacements in r²SCAN", "program": "The DFT code for the forces and stresses, with our own scripts for the phonons and their sums", "known_error": "In our test of r²SCAN on 24 metals, mostly elements, the mean coefficient near 300 K was typically 10% from the measured one, and nine in ten were within 27%."}, "notes": ["The phonons are frozen waves at 2 special wavevectors, in supercells of up to 12 atoms, with the crystal pulled and pushed by up to 0.8%.", "The modes and the stiffness are kept as at 0 K, so above 300 K a real crystal's coefficient usually rises further than these do.", "The full quasi-harmonic approximation, which lets the crystal soften as it swells, is no surer than the first order. Here it takes each frequency as a straight line in the strain, which raised its value by 1 to 8% in our test on seven cubic crystals.", "In our test, a finer set of wavevectors typically moved the Grüneisen parameter of a group of modes by under 0.1, but by up to 0.4, and its mean frequency by up to 6%.", "Left out are defects, melting and other changes of phase, and any anharmonicity beyond the modes' shift with strain.", "The electrons are smeared by 0.25 eV, which weakens any anomaly that comes from the Fermi surface.", "A mean coefficient is over the directions, and at one temperature unless a range is named. The bulk moduli are Reuss's bound. Those at 0 and 300 K are the static lattice's at those temperatures' volumes, so they have only the softening that comes from swelling. The modes are grouped by frequency, and their Grüneisen parameters are weighted by heat capacity. Those, the thermal pressures and any compliances are at the volume of 0 K with zero-point motion, and the mean coefficient is the thermal pressure over three times the modulus there.", "The values leave out spin–orbit coupling."], "structure": {"cell": {"a": 6.01}, "sites": [["Au", "4a", 0, 0, 0], ["Al", "8c", 0.25, 0.25, 0.25]], "relaxed_in": "r²SCAN", "starting_structure": "a measured one from the Crystallography Open Database"}, "values": {"mean_linear_expansion_at_300_K_1e-6_per_K": 10.2, "mean_linear_expansion_by_temperature_1e-6_per_K": {"100 K": 5.4, "200 K": 9.1, "300 K": 10.2, "400 K": 10.7, "500 K": 10.9, "700 K": 11.1, "1000 K": 11.2, "1300 K": 11.3}, "mean_linear_expansion_from_300_to_1000_K_1e-6_per_K": 11.0, "fully_quasi_harmonic_expansion_at_300_K_1e-6_per_K": 10.8, "mean_gruneisen_parameter_at_300_K": 1.69, "mean_frequency_by_third_of_the_modes_cm-1": {"lowest": 88, "middle": 232, "highest": 288}, "gruneisen_parameter_by_third_of_the_modes": {"lowest": 1.2, "middle": 2.0, "highest": 1.9}, "part_of_mean_expansion_by_third_of_the_modes_1e-6_per_K": {"lowest": 2.7, "middle": 3.9, "highest": 3.6}, "thermal_pressure_at_300_K_MPa_per_K": 3.6, "zero_point_swelling_percent_of_volume": 0.53, "volume_at_300_K_Å3_per_atom": 18.29, "density_at_300_K_g_per_cm3": 7.59, "static_bulk_modulus_GPa": 118, "bulk_modulus_at_0_K_GPa": 116, "bulk_modulus_at_300_K_GPa": 113, "heat_capacity_at_constant_pressure_at_300_K_J_per_K_mol_atoms": 23.4, "specific_heat_at_300_K_J_per_g_K": 0.279, "electrons_part_of_heat_capacity_J_per_K_mol_atoms": 0.2}, "measured": ["Measured: density 7.71 g/cm³ (fcc, X-ray density from lattice constant).", "Measured: density 7.5 g/cm³ (C1).", "Measured: volume 18.00 Å³/atom (diffraction)."], "ground_state": {"method": "r²SCAN", "program": "dft", "energy_above_hull_meV_per_atom": 0, "magnetic_order": "none"}, "notes_on_the_results": {"notes": ["The wavevectors were chosen by the learned potentials PET-OMAD and PET-MAD, which give 12.1 and 10.8 × 10⁻⁶/K for the mean coefficient, on structures that the potentials relaxed and DFT didn't. In our tests such a set typically missed a denser one's mean coefficient by 1%, and one time in ten by 4%.", "No mode at these wavevectors has a negative Grüneisen parameter.", "In DFT the crystal passes our test of stability at the wavevectors that give these numbers, near the volume that zero-point motion gives it. It is stable throughout the zone in the learned potentials PET-OMAD, PET-MAD and PET-OMat, on structures that the potentials relaxed and DFT didn't.", "A separate calculation of its harmonic spectrum, by frozen waves, found no imaginary mode at its own wavevectors."]}, "run_times": {"this_property": ["The learned potential PET-OMAD, relaxation, and quasi-harmonic phonons in supercells (3-atom unit cell): 35 s on 4 vCPUs (AMD EPYC).", "The learned potential PET-MAD, relaxation, and quasi-harmonic phonons in supercells (3-atom unit cell): 40 s on 4 vCPUs (AMD EPYC).", "The learned potential PET-OMat, relaxation, and quasi-harmonic phonons in supercells (3-atom unit cell): 37 s on 4 vCPUs (AMD EPYC).", "r²SCAN single point, 6 runs (3 atoms, 14×14×14 k-mesh): 2 to 5 s each on 4 vCPUs (AMD EPYC), summing to 18 s.", "r²SCAN single point, 10 runs (12 atoms, 128 k-points): 6 to 14 s each on 16 vCPUs, summing to 86 s.", "Together these used 32 vCPU-minutes."]}}